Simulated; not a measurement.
{"formula": "Mg2PtAg", "space_group": "P4/mmm", "property": "orbital make-up of the electronic states", "method": {"name": "r²SCAN, with Löwdin's projections of the states", "program": "our DFT code", "known_error": "In our tests on 61 crystals, our DFT code and VASP agreed within 0.05 eV on a centre and 1 point on a share nine times in ten, but another choice of orbitals often changes a share by 10 to 60% of itself, and typically moves a centre by 0.1 eV, or by 0.3 for an early metal's d and 0.7 for a metal's p."}, "notes": ["Our DFT code projects the states on free atoms' orbitals, made orthogonal by Löwdin's method, and our own script averages over energy, so counts and shares are approximate.", "A shell's centre is the mean energy of the middle 80% of its filled states, over all its element's atoms, and its marks are the means around their 10% and 90% points. Its count includes its share of the bonds, so a formally empty shell has one too.", "Energies are from the Fermi level, and states are counted down to −12 eV. A shell may have gaps between its marks, so its centre is a mean and needn't be a level. Weight in a distant band can pull a mark far out, and the centre too.", "Densities of states are of both spins, and are converged to about 5%, except beside narrow peaks and in dips. Those at the Fermi level are averaged over about 0.1 eV, so beside a steep edge they take in its tail.", "These states are calculated without spin–orbit coupling, which would split Pt 5d."], "caution": "Some of these results are doubtful; see the notes after them.", "values": {"filled_shells": {"Pt 5d": {"electrons_per_atom": 9.4, "centre_eV": -3.46, "lower_mark_eV": -4.9, "upper_mark_eV": -2.2}, "Ag 4d": {"electrons_per_atom": 9.9, "centre_eV": -5.36, "lower_mark_eV": -6.1, "upper_mark_eV": -4.5}}, "states_at_the_fermi_level_per_eV_per_atom": 0.36, "mean_states_per_eV_per_atom_in_ranges_from_the_fermi_level": {"−1.5 to 0 eV": 0.28, "−0.3 to 0 eV": 0.33, "0 to 0.3 eV": 0.33, "0 to 1.5 eV": 0.28}, "shares_at_the_fermi_level_percent": {"Pt 5d": 25, "Ag 4d": 2, "the rest": 73}, "states_at_the_fermi_level_per_eV_per_atom_of_its_element": {"Pt 5d": 0.36, "Ag 4d": 0.031}}, "structure": {"cell": {"a": 3.11, "c": 6.938}, "sites": [["Mg", "2g", 0, 0, 0.23], ["Pt", "1c", 0.5, 0.5, 0], ["Ag", "1d", 0.5, 0.5, 0.5]], "relaxed_in": "r²SCAN", "starting_structure": "a calculated one from the Open Quantum Materials Database"}, "ground_state": {"method": "r²SCAN", "program": "our DFT code", "energy_above_hull_meV_per_atom": 26, "magnetic_order": "none"}, "notes_on_the_results": {"notes": ["Within 1.5 eV of the Fermi level the density of states, per eV and atom and averaged over about 0.1 eV, is highest (0.36) at the Fermi level. Within 1.5 eV of the Fermi level it is lowest (0.25) at the upper end of that range.", "The rest of the states lies in shells that aren't named, such as most elements' outer s, or in no orbital, as between the atoms. At the Fermi level it is so large that the named shells are a poor description. Most metals' empty p shells aren't projected on, so their neighbours' counts and shares take in part of that weight.", "The remaining notes are on the crystal's structure and ground state.", "The crystal lies 26 meV per atom above another structure of this formula, one from the Materials Project in space group Fm-3m."]}, "run_times": {"this_property": ["Our DFT code, r²SCAN single point with density of states (4 atoms, 605 k-points, 4,410-point k-mesh for the density of states): 17 s on 4 vCPUs (AMD EPYC)."]}}